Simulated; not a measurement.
{"kind": "a ferroelectric domain wall's energy and its barrier to moving", "material": "GaN", "phase": "wurtzite (P6₃mc), whose non-polar parent has flat hexagonal layers. That phase is assumed, and needn't be the stable one, nor switch in practice", "condition": "a bulk crystal strained across its polar axis, by +1% in both directions, with c relaxed, as in a film", "wall": "180° wall on (11-20), the armchair inversion boundary", "method": "Plane-wave PAW DFT at 0 K, with no applied field and no zero-point energy, in our DFT code, whose builds are named with the runs below. The main method is r²SCAN+rVV10, on whose forces the structures were relaxed. The periodic cell has 60 sites and two walls, and is 24 Å long. Its first two vectors are the single domain's, and its third was free, under that domain's own stress, so that the energies are enthalpies. The two domains were joined at a plane and relaxed, from 3 starts. The learned potential PET-MAD then relaxed 15 shaken or shifted copies of one wall, and found no other low form that passed our tests. The step is a climbing elastic band of 7 images, on which one wall moves by 1.60 Å to its next like place, everywhere at once. PET-MAD relaxed 4 starting paths, and DFT 2 of them, with steps that the potential proposed. All that was done again in r²SCAN and PBEsol, each from its own relaxed crystal. The values in LDA and HSE06 are single points on the main method's structures, stretched to each one's own lattice, which tend to agree better than separate relaxations would. Our DFT code's energies are on a 4×4×1 k-mesh through Γ, where the relaxations had it shifted, at a cutoff of 540 eV (510 in HSE06). Its search for lower electronic states was on for each of those points, which were closed shells, without spin. A real wall moves far more easily, by small nuclei and with the help of heat.", "numerical_checks": "In a few early wurtzites and PbTiO₃, VASP's wall energies and barriers on the same structures lay within 3% of these. In 19 walls a search three times as wide changed no energy by over 0.1%, and lowered no barrier by over 3.4 mJ/m² (7%). In short cells of 17 wurtzites and PbTiO₃ the RPA's wall energies lay 3 to 14% over r²SCAN's, and its barriers within 9%. In AgI, CuI and CuBr its energies were 25 to 290% higher, and its barriers up to 41%. In nine fluorites its energies lay within 3%, but for the Pbca wall's, which were about 10 mJ/m² (35 to 71%) lower, and its barriers were up to 54% higher. In longer cells GaN's values moved by under 1%, and the energy and barrier of PbTiO₃'s 90° wall by 1.5 and 11%.", "series": ["The 180° wall on (11-20), the armchair inversion boundary, in bulk GaN that is strained across its polar axis, changing the biaxial strain"], "lab_check": "No measured barrier or binding energy was found, nor any directly measured wall energy, so those are unchecked. The main method met five of six marks on walls' structure and gap, which were set beforehand. At GaN's (10-10) wall one domain's Ga layers lie 7.5 pm along c from the other's N layers, against a measured 8 ± 1 (7% less), and the wall expands by 4.7 pm, against 0 ± 4, which is the miss (1.7% of the planes' spacing; Labat et al., doi:10.1021/acsnano.5b03857). That plane is lower than (11-20), as is seen. The gap there is unchanged within 0.4%, where luminescence suggests a fall of 0.55% (arXiv:1607.04036). That met its mark only barely, so small changes of a gap shouldn't be trusted. In GaN with 31% Sc, the steps between facing columns are 2% larger for the metals, and 15% smaller for N, than those imaged in a film that its authors modelled at that share (arXiv:2312.08645).", "wall_energy_mJ_per_m2": {"r²SCAN+rVV10": 374.3, "r²SCAN": 352.4, "PBEsol": 348.5, "LDA": 380.3, "HSE06": 340.9}, "barrier_to_one_step_mJ_per_m2": {"r²SCAN+rVV10": 294.5, "r²SCAN": 293.5, "PBEsol": 282.0, "LDA": 299.5, "HSE06": 294.4}, "agreement": "The methods agree on the sign of the wall's energy, and span 10% of the largest value. The methods agree on the sign of the barrier, and span 6% of the largest value.", "frame": "The wall lies in the xy plane, with the domain A above it and B below, and a step moves it upwards, so that B grows. From the non-polar parent, A's cations are shifted against its anions towards +x, and B's towards −x, and at a 90° wall both towards +z as well. A row is a line of atoms along x.", "in_r²SCAN+rVV10": {"single_domain": {"lattice_Å": {"a": 3.209, "c": 5.149}, "tensile_stress_GPa": {"a": 4.4, "c": 0.0}, "change_of_polarisation_as_the_wall_passes_by_Berry_phases_µC_per_cm2": 260.7}, "expansion_across_the_wall_pm": 6, "offset_of_A's_cation_lattice_from_B's_along_x_and_y_pm": [70, 0], "rows_across_the_wall": {"columns": "element, height above the wall (Å), shift along x (Å) from the middle of its three anions in the basal plane and the two along c", "rows": ["Ga -5.6 -0.622", "Ga -5.6 -0.622", "Ga -4.0 -0.624", "Ga -4.0 -0.624", "Ga -2.4 -0.625", "Ga -2.4 -0.625", "Ga -0.8 -0.492", "Ga -0.8 -0.492", "Ga 0.8 0.492", "Ga 0.8 0.492", "Ga 2.4 0.625", "Ga 2.4 0.625", "Ga 4.0 0.624", "Ga 4.0 0.624", "Ga 5.6 0.622", "Ga 5.6 0.622"]}, "bonds_and_charges": {"about": "An ion's neighbours are the counter-ions within 1.27 times the mean of its three shortest bonds.", "in_a_domain": {"Ga": {"ions_by_number_of_neighbours": {"4": 2}, "shortest_mean_longest_bond_Å": [1.952, 1.954, 1.954], "least_and_most_Bader_charge": [1.66, 1.66]}, "N": {"least_and_most_Bader_charge": [-1.66, -1.66]}}, "within_2.9_Å_of_the_wall": {"Ga": {"ions_by_number_of_neighbours": {"4": 8}, "shortest_mean_longest_bond_Å": [1.918, 1.949, 1.98], "least_and_most_Bader_charge": [1.67, 1.67]}, "N": {"least_and_most_Bader_charge": [-1.68, -1.66]}}, "the_same_at_the_top_of_the_step": {"Ga": {"ions_by_number_of_neighbours": {"3": 1, "4": 5}, "shortest_mean_longest_bond_Å": [1.9, 1.943, 2.046], "least_and_most_Bader_charge": [1.64, 1.68]}, "N": {"least_and_most_Bader_charge": [-1.7, -1.66]}}}, "step": {"wall's_area_in_the_cell_Å2": 28.6, "images'_energies_meV": [0, 192, 450, 526, 445, 526, 449, 191, 0], "share_of_the_step's_dipole_by_formal_charges": [0.0, 0.12, 0.24, 0.34, 0.5, 0.66, 0.76, 0.88, 1.0], "furthest_move": "Ga, by 0.67 Å", "order": "The cell's 2 moving rows go one after another.", "field_that_would_tilt_every_image_below_the_start_to_first_order_MV_per_cm": 25.0}}, "in_r²SCAN": {"lattice_Å": {"a": 3.216, "c": 5.16}, "tensile_stress_GPa": {"a": 4.3, "c": 0.0}, "change_of_polarisation_as_the_wall_passes_by_Berry_phases_µC_per_cm2": 259.6}, "in_PBEsol": {"lattice_Å": {"a": 3.214, "c": 5.16}, "tensile_stress_GPa": {"a": 4.1, "c": 0.0}, "change_of_polarisation_as_the_wall_passes_by_Berry_phases_µC_per_cm2": 260.1}, "band_edges": {"about": "On the k-mesh, with the potentials lined up in the middles of the domains.", "r²SCAN+rVV10": {"gap_of_a_single_domain_eV": 2.264, "gap_of_the_cell_with_walls_eV": 2.239, "shifts_of_its_valence_and_conduction_edges_eV": [0.05, 0.03]}, "HSE06": {"gap_of_a_single_domain_eV": 3.1, "gap_of_the_cell_with_walls_eV": 3.08, "shifts_of_its_valence_and_conduction_edges_eV": [0.05, 0.03]}}, "structure_in_r²SCAN+rVV10": {"about": "The atoms within 5.5 Å of the plane where the domains were joined, in Å.", "cell": [[5.149, 0.0, 0.0], [0.0, 5.558, 0.0], [0.0, 2.778, 24.177]], "atoms": ["Ga -0.438 1.762 -4.037", "Ga 2.137 3.612 -4.037", "N 0.185 3.614 -4.034", "N 2.760 1.760 -4.034", "Ga -0.439 4.543 -2.427", "Ga 2.136 0.831 -2.427", "N 0.189 0.830 -2.433", "N 2.764 4.544 -2.433", "Ga -0.416 1.784 -0.854", "Ga 2.158 3.590 -0.854", "N 0.178 3.608 -0.848", "N 2.753 1.766 -0.848", "Ga 0.248 4.563 0.862", "Ga 2.822 0.811 0.862", "N -0.347 0.829 0.856", "N 2.228 4.545 0.856", "Ga 0.270 1.764 2.434", "Ga 2.845 3.610 2.434", "N -0.358 3.609 2.441", "N 2.217 1.765 2.441", "Ga 0.269 4.541 4.044", "Ga 2.844 0.833 4.044", "N -0.354 0.835 4.042", "N 2.221 4.539 4.042"]}, "run_times": ["r²SCAN+rVV10 relaxation of the unit cell in our DFT code, with starts or steps proposed by the learned potential PET-MAD, and its Berry phases, 2 runs (4 atoms): 25 to 31 s each on 8 vCPUs (AMD EPYC).", "r²SCAN+rVV10 relaxations and elastic bands of a clean wall in our DFT code, with starts or steps proposed by the learned potential PET-MAD (60 atoms): 928 s on 8 vCPUs (AMD EPYC).", "r²SCAN+rVV10 single points in our DFT code, with a search for lower electronic states (60 atoms): 67 s on 8 vCPUs (AMD EPYC).", "LDA relaxation of the unit cell in our DFT code, with starts or steps proposed by the learned potential PET-MAD, and its Berry phases, 2 runs (4 atoms): 28 to 34 s each on 8 vCPUs (AMD EPYC).", "LDA single points in our DFT code, with a search for lower electronic states (60 atoms): 49 s on 8 vCPUs (AMD EPYC).", "HSE06 relaxation of the unit cell in our DFT code, with starts or steps proposed by the learned potential PET-MAD, 2 runs (4 atoms): 22 to 28 s each on 8 vCPUs (AMD EPYC).", "HSE06 single points in our DFT code, with a search for lower electronic states (60 atoms): 34 s on one H200.", "r²SCAN relaxation of the unit cell in our DFT code, with starts or steps proposed by the learned potential PET-MAD, and its Berry phases, 2 runs (4 atoms): 25 to 27 s each on 8 vCPUs (AMD EPYC).", "r²SCAN relaxations and elastic bands of a clean wall in our DFT code, with starts or steps proposed by the learned potential PET-MAD (60 atoms): 856 s on 8 vCPUs (AMD EPYC).", "r²SCAN single points in our DFT code, with a search for lower electronic states (60 atoms): 65 s on 8 vCPUs (AMD EPYC).", "PBEsol relaxation of the unit cell in our DFT code, with starts or steps proposed by the learned potential PET-MAD, and its Berry phases, 2 runs (4 atoms): 22 to 23 s each on 8 vCPUs (AMD EPYC).", "PBEsol relaxations and elastic bands of a clean wall in our DFT code, with starts or steps proposed by the learned potential PET-MAD (60 atoms): 694 s on 8 vCPUs (AMD EPYC).", "PBEsol single points in our DFT code, with a search for lower electronic states (60 atoms): 49 s on 8 vCPUs (AMD EPYC)."]}